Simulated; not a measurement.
{"formula": "SrLaMnRuO6", "space_group": "Pc", "property": "orbital make-up of the electronic states", "method": {"name": "r²SCAN+U (U = 1.7 eV on Mn), with Löwdin's projections of the states", "program": "our DFT code", "known_error": "In our tests on eleven compounds of Cr to Ni, VASP's U, which acts on other orbitals than our DFT code's, gave the d states 1 to 9 points more of the valence edge, in one made the lowest empty state another band's, and moved the d states' centre up by up to 0.4 eV and the anion's p down by up to 0.6 in the five where those were compared, while another choice of orbitals often changes a share by 10 to 60% of itself."}, "notes": ["Our DFT code projects the states on free atoms' orbitals, made orthogonal by Löwdin's method, and our own script averages over energy, so counts and shares are approximate.", "A shell's centre is the mean energy of the middle 80% of its filled states, over all its element's atoms, and its marks are the means around their 10% and 90% points. Its count includes its share of the bonds, so a formally empty shell has one too.", "What a shell has below the lowest energy that is counted, as in the 2s bands of N, O and F, is left out, so its count can be short.", "Energies are from the valence-band top, and states are counted down to −12 eV. A shell may have gaps between its marks, so its centre is a mean and needn't be a level. Weight in a distant band can pull a mark far out, and the centre too.", "The U lowers the filled states of the shell that it acts on and raises the empty ones, so these figures depend on its size.", "The shares of the highest filled and the lowest empty state are means over any states that are degenerate with them. Those within 0.3 eV can differ, since a flatter band nearby can outweigh that state.", "The rest of the states lies in shells that aren't named, such as most elements' outer s, or in no orbital, as between the atoms. Most metals' empty p shells aren't projected on, so their neighbours' counts and shares take in part of that weight.", "The empty d shell of Sr is projected on for the shares, and not for the counts.", "The d shells of Sr and La are wide enough to take in part of the neighbours' states, so their weight in the filled states can be too high.", "The f shell of La is empty in the free atom, so its count is mixed in from other states, and its weight in the filled states depends much on the projection.", "The remaining notes are on the crystal's structure and ground state.", "r²SCAN+U can choose the wrong magnetic order, or give one to a crystal that really has none."], "caution": "The crystal's structure or ground state is in some doubt; see the notes after the results.", "values": {"filled_shells": {"La 5d": {"electrons_per_atom": 1.2, "centre_eV": -4.26, "lower_mark_eV": -6.4, "upper_mark_eV": -2.1}, "La 4f": {"electrons_per_atom": 0.2, "centre_eV": -3.26, "lower_mark_eV": -5.5, "upper_mark_eV": -1.5}, "Mn 3d": {"electrons_per_atom": 5.1, "centre_eV": -3.13, "lower_mark_eV": -5.7, "upper_mark_eV": -0.7}, "Ru 4d": {"electrons_per_atom": 5.6, "centre_eV": -4.82, "lower_mark_eV": -6.8, "upper_mark_eV": -1.1}, "O 2p": {"electrons_per_atom": 5.0, "centre_eV": -3.8, "lower_mark_eV": -6.3, "upper_mark_eV": -1.8}}, "shares_within_0.3_eV_of_the_valence_band_top_percent": {"Mn 3d": 46, "O 2p": 43, "Ru 4d": 5, "La 5d": 1, "the rest": 4}, "shares_within_0.3_eV_of_the_conduction_band_bottom_percent": {"Ru 4d": 61, "O 2p": 27, "Mn 3d": 3, "La 5d": 3, "Sr 4d": 1, "La 4f": 1, "the rest": 3}, "shares_of_the_highest_filled_state_percent": {"O 2p": 46, "Mn 3d": 44, "Ru 4d": 5, "La 5d": 1, "the rest": 4}, "shares_of_the_lowest_empty_state_percent": {"Ru 4d": 64, "O 2p": 26, "La 5d": 2, "Sr 4d": 2, "Mn 3d": 2, "La 4f": 1, "the rest": 3}, "other_spins_edge_below_the_valence_band_top_eV": 0.86, "other_spins_edge_above_the_conduction_band_bottom_eV": 1.99, "top_and_bottom_have_opposite_spins": false}, "structure": {"cell": {"a": 5.606, "b": 5.678, "c": 9.703, "beta": 125.18}, "sites": [["Sr", "2a", 0, 0.2169, 0], ["La", "2a", 0.4856, 0.2944, 0.5011], ["Mn", "2a", 0.7441, 0.2431, 0.2506], ["Ru", "2a", 0.2433, 0.2474, 0.7494], ["O", "2a", 0.0055, 0.4575, 0.7849], ["O", "2a", 0.0916, 0.0359, 0.2912], ["O", "2a", 0.4114, 0.479, 0.2087], ["O", "2a", 0.4838, 0.0504, 0.7069], ["O", "2a", 0.5508, 0.2733, 0.99], ["O", "2a", 0.9175, 0.2344, 0.5079]], "relaxed_in": "r²SCAN+U (U = 1.7 eV on Mn)", "starting_structure": "a calculated one from the Materials Project"}, "ground_state": {"method": "r²SCAN+U", "program": "our DFT code", "energy_above_hull_meV_per_atom": 0, "magnetic_order": "ferrimagnetic"}, "notes_on_the_results": {"notes": ["The remaining notes are on the crystal's structure and ground state.", "The electrons with a U may settle in several states, and this is the lowest that a search found in this cell.", "The crystal has moments on Ru, which has no U, and in our tests on such compounds the gap in r²SCAN+U was typically a third of HSE06's.", "The ground state leaves out spin–orbit coupling, which is strong on Ru, and can change or remove the moments, and with them the order and any gap."]}, "run_times": {"this_property": ["Our DFT code, r²SCAN+U single point with density of states, 2 runs (20 atoms, 100 k-points, 700-point k-mesh for the density of states, spin-polarised): 3.5 to 3.8 min each on 16 vCPUs (AMD EPYC).", "Of these, the runs added for the analysis of the shells (methods run: r²SCAN+U) used 61 vCPU-minutes.", "Of these, the runs added for the analysis of the band edges (methods run: r²SCAN+U) used 55 vCPU-minutes.", "A calculation may also rest on runs that weren't added for it."]}}